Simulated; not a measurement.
{"title": "The resistivity that dilute Ca adds to Ru", "method": "Plane-wave PAW DFT in our DFT code, at 570 eV with a Fermi–Dirac smearing of 0.1 eV. In a small cell of 72 sites, r²SCAN relaxed each defect from one or more shaken starts with no symmetry, and the lowest end was searched for lower electronic and magnetic states in each functional but LAK, which is run without spin, and only where r²SCAN finds no moment. A moment that gains under 0.01 eV is dropped. That form, and up to two within 0.2 eV of it, were then relaxed with their symmetry held in a large cell of 216 sites at the crystal's own lattice, which chose between them. The resistivity is that of a lone defect in the infinite metal, to all orders in the large cell's self-consistent potential (on 4×4×4 k-points), and is averaged over its equivalent sites and orientations. One at.% is one defect for each 100 of the crystal's atoms. PBEsol, RPBE and LAK take the same structure, scaled to their own volume of the crystal. It's the cold, dilute limit, with no phonons, clusters or Kondo effect, and with no spin–orbit coupling unless that is named.", "our tests": "In our r²SCAN tests on about ten symmetric defects in six good metals, a denser mesh or a smearing of 0.04 eV changed the resistivity by at most 2%, and a cell of half the size by at most 4% (or 5% for one very weak scatterer). On 28 impurities' places, about twice as many fresh starts of the same kinds found nothing lower by more than about 0.01 eV, but other kinds of start often did. The functionals' spread is no bound on the error. Where H, B, C, N, O, F, P, S, Cl or Ar stands for a host atom, it was also searched from farther off that site. That found a lower form or pair at about one site in five, as their records say. Other guests had that search only in a few roomy hosts. About 600 of the searched sites also had a wider search in VASP, which led to a still lower form or pair at about 4% of them, so some of the rest probably have one too.", "lab check": "This method passed its lab check on elemental metals. The main method differed from the measured residual resistivities of 67 solutes and vacancies, in 12 elemental metals, by 30% on average, where our limit for passing is 35%. The 6 vacancies were off by a factor of 1.6 on average (5 too high), and the 12 solutes in cobalt by a factor of 1.6 on average (11 too low). The worst was a magnetic solute, too low by a factor of 4.9 in r²SCAN, but within a quarter in three other functionals. The main method differed from 6 less certain values, among them Ru's only two, by a factor of 2.3 on average. We found no measurement for Rh, Ir or a compound.", "host": {"formula": "Ru", "structure": "hcp", "space group": "P6_3/mmc (194)", "a, b and c in r²SCAN, Å": [2.705, 2.705, 4.264]}, "defects": [{"defect": "Ca on the Ru site", "the added resistivity in the dilute limit, in µΩ·cm per at.%, as a mean over directions": {"r²SCAN": 7.38, "PBEsol": 7.46, "RPBE": 7.41, "LAK": 7.4}, "the methods' range, as % of their mean": 1, "that resistivity along each axis, in r²SCAN": {"a": 7.98, "c": 6.17}, "that resistivity from the small cell, in r²SCAN": {"relaxed": 7.31, "with the host's atoms left on their sites": 6.52}, "the relaxed defect, in r²SCAN": {"nearest atoms' distances from it, Å (and those of their sites in the perfect crystal)": ["6 Ru at 2.74 (2.64)", "6 Ru at 2.79 (2.70)"], "largest move of a host atom, Å": 0.1, "swelling of the crystal at a fixed number of sites, Å³, from the stress": 8.5, "Bader charge, e": 1.14}, "search": {"starts": 1}}], "series": ["The resistivity of Ca in place of an atom in conductors for wiring", "The resistivity of foreign atoms on the Ru site of Ru"], "structures, in r²SCAN": {"crystal": {"primitive vectors, Å": [[2.7045, 0.0, 0.0], [-1.3523, 2.3422, 0.0], [0.0, 0.0, 4.2635]], "atoms, Å": ["Ru 0 1.5615 1.0659", "Ru 1.3523 0.7807 3.1976"], "supercell, in primitive vectors": [[3, -3, 0], [-3, -6, 0], [0, 0, -4]]}, "Ca on the Ru site": {"place in the crystal, Å": [0.0, 1.561, 1.066], "nearest atoms, from there": ["Ca 0 0 0", "Ru 0 1.61 -2.221", "Ru 0 1.61 2.221", "Ru 1.395 -0.805 -2.221", "Ru 1.395 -0.805 2.221", "Ru -1.395 -0.805 -2.221", "Ru -1.395 -0.805 2.221", "Ru 2.787 0.001 0", "Ru 1.394 2.413 0", "Ru -1.394 2.413 0", "Ru 1.393 -2.414 0", "Ru -1.393 -2.414 0", "Ru -2.787 0.001 0", "Ru 2.688 1.552 -2.127", "Ru 2.688 1.552 2.127", "Ru 0 -3.103 -2.127", "Ru 0 -3.103 2.127", "Ru -2.688 1.552 -2.127", "Ru -2.688 1.552 2.127", "Ru 0 0 4.262", "Ru 0 0 -4.262"]}}, "run_times": ["r²SCAN relaxation of the perfect crystal in our DFT code (2 atoms): 9 s on 8 vCPUs (AMD EPYC).", "r²SCAN relaxations from several starts, without symmetry, in our DFT code (72 atoms): 788 s on 16 vCPUs (AMD EPYC).", "r²SCAN search for lower electronic states in our DFT code (72 atoms): 759 s on 16 vCPUs (AMD EPYC).", "PBEsol stresses of the perfect crystal, for its volume, in our DFT code (2 atoms): 14 s on 8 vCPUs (AMD EPYC).", "PBEsol search for lower electronic states in our DFT code (72 atoms): 197 s on 16 vCPUs (AMD EPYC).", "RPBE stresses of the perfect crystal, for its volume, in our DFT code (2 atoms): 15 s on 8 vCPUs (AMD EPYC).", "RPBE search for lower electronic states in our DFT code (72 atoms): 364 s on 16 vCPUs (Intel Xeon).", "r²SCAN relaxation in our DFT code (216 atoms): 1,032 s on 16 vCPUs (Intel Xeon).", "r²SCAN residual resistivity in our DFT code, in which at least one calculation stopped for want of memory: 554 s on 16 vCPUs (Intel Xeon 6975P-C).", "r²SCAN residual resistivity in our DFT code (216 atoms): 38 s on one H100.", "PBEsol residual resistivity in our DFT code, in which at least one calculation stopped for want of memory: 291 s on 16 vCPUs (AMD EPYC).", "PBEsol residual resistivity in our DFT code (216 atoms): 40 s on one H100.", "RPBE residual resistivity in our DFT code, in which at least one calculation stopped for want of memory: 616 s on 16 vCPUs (Intel Xeon).", "RPBE residual resistivity in our DFT code (216 atoms): 33 s on one H100.", "LAK stresses of the perfect crystal, for its volume, in our DFT code (2 atoms): 19 s on 8 vCPUs (AMD EPYC).", "LAK residual resistivity in our DFT code, in which at least one calculation stopped for want of memory: 667 s on 16 vCPUs (Intel Xeon).", "LAK residual resistivity in our DFT code (216 atoms): 40 s on one H100.", "r²SCAN residual resistivity in our DFT code, 2 runs (72 atoms): 86 to 145 s each on 16 vCPUs (AMD EPYC, Intel Xeon).", "r²SCAN single point on the perfect supercell in our DFT code, 2 runs (72 to 216 atoms): 18 to 61 s each on 16 vCPUs (AMD EPYC).", "PBEsol single point on the perfect supercell in our DFT code (216 atoms): 57 s on 16 vCPUs (AMD EPYC).", "RPBE single point on the perfect supercell in our DFT code (216 atoms): 56 s on 16 vCPUs (AMD EPYC).", "r²SCAN stresses of the perfect crystal, for its volume, in our DFT code (2 atoms): 17 s on 8 vCPUs (AMD EPYC)."]}